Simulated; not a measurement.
{"formula": "CsRbAgP", "space_group": "P2_1/m", "property": "Bader charges", "method": {"name": "r²SCAN+rVV10, with Bader's analysis of the density", "program": "our DFT code", "known_error": "In our tests on over 100 crystals, our DFT code's and VASP's mean charges of an element differed by 0.01 e in the median, and by about 0.3 e at most, in perchlorates, where our DFT code's match a calculation with all the electrons."}, "notes": ["A Bader charge is not an oxidation state: in a salt it's usually smaller, and in an alloy it also counts how the atoms share the space.", "Our own script averages the atoms' charges, and gives any maximum of the density on a bond between two like atoms of a non-metal or metalloid to those atoms.", "The remaining notes are on the crystal's structure and ground state.", "The gap in r²SCAN+rVV10 is typically 20 to 30% too narrow, by our tests."], "structure": {"cell": {"a": 6.428, "b": 6.127, "c": 6.807, "beta": 106.77}, "sites": [["Cs", "2e", 0.4546, 0.25, 0.8158], ["Rb", "2e", 0.8047, 0.25, 0.4867], ["Ag", "2a", 0, 0, 0], ["P", "2e", 0.2232, 0.25, 0.2542]], "relaxed_in": "r²SCAN+rVV10", "starting_structure": "a calculated one from the Open Quantum Materials Database"}, "values": {"mean_charges_e": {"Cs": 0.69, "Rb": 0.73, "Ag": -0.2, "P": -1.23}, "mean_basin_volumes_Å3": {"Cs": 36.5, "Rb": 28.3, "Ag": 27.9, "P": 35.6}}, "ground_state": {"method": "r²SCAN+rVV10", "program": "our DFT code", "energy_above_hull_meV_per_atom": 2, "magnetic_order": "none"}, "run_times": {"this_property": ["Our DFT code, r²SCAN+rVV10 single point with Bader charges (8 atoms, 150 k-points): 40 s on 4 vCPUs (Intel Xeon)."]}}